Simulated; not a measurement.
{"series": "Al in place of the oxide's cation, in a stack of monoclinic HfO₂(010) between W(110) electrodes, by its depth", "what_changes": "its depth", "about": "These values are gathered from the members' own records, and the series may have further members that aren't given here. A pair of members is compared in the methods that have both. The methods disagree on it if two put it in opposite orders, each by more than any stated margin, and it's otherwise too close to tell if one is within that margin. Signs are counted likewise. A percentage is null where the mean size is within the margin. Agreement between methods doesn't show that they're right.", "quantities": [{"quantity": "the formation energy at the electrode's Fermi level, with atoms from their elements, in eV", "methods_and_checks": ["Plane-wave PAW DFT, with waves that fade out about a cutoff of 510 eV and end at 561, a shifted 2×2×1 k-mesh and 0.2 eV of Gaussian smearing, extrapolated to none. The meta-GGA r²SCAN relaxed all the atoms, and so did the screened hybrid HSE06 for a defect that was put over 3.5 Å into the oxide. The other values, with the meta-GGA LAK's and the GGA PBEsol's, are single points on r²SCAN's structures. Each functional's last run had a search for lower electronic states, and a free spin unless a note says otherwise. A hybrid gives the oxide the widest gap of these, and is the least suited to the metal. Against 10 measured barriers for electrons, in stacks with stoichiometric interfaces, HSE06 was 1.34 eV off on average (42% of their size), mostly too low. That failed our check, as it did no better between like cases than predicting no change. Against 8 measured barriers for electrons, in stacks with oxidised interfaces, HSE06 was 0.80 eV off on average (25% of their size), mostly too low. That failed our check, as it did no better between like cases than predicting no change. A defect's shift of the barrier had the measured sign in 9 of 9 cases in HSE06, as a median over sites, though 7 of those medians were under 0.1 eV. No formation energy or size of a shift was checked. The cell is neutral, so any charge on the defect comes from the electrodes, whose Fermi level sets it. Every value is for this cell's 9.4 × 10¹³ defects per cm², with no correction to a lone defect. Inside the oxide that density favours smaller charges, lowers a positive defect's levels and raises a negative one's. No value has vibrations or temperature."], "members": [{"member": "3.0 Å from the electrode's outer plane at interface 1, where Hf85 had five O", "HSE06": 0.69, "LAK": 0.5, "r²SCAN": 0.82, "PBEsol": 0.88}, {"member": "10.5 Å from the electrode's outer plane at interface 1, in the monoclinic HfO₂, where Hf159 had seven O", "note": "Its charge state is −1 in HSE06, LAK and r²SCAN.", "HSE06": 2.3, "LAK": 2.19, "r²SCAN": 2.21}], "agreement": {"margin": 0.05, "all methods": {"on_each_member's_sign": {"agree": 2, "disagree": 0}, "on_each_pair's_order": {"agree": 1, "disagree": 0}}, "LAK against HSE06": {"on_each_member's_sign": {"agree": 2, "disagree": 0}, "on_each_pair's_order": {"agree": 1, "disagree": 0}, "mean_difference": -0.15, "mean_absolute_difference_as_percent_of_the_mean_size": 10.0, "mean_absolute_difference_in_changes_between_members_as_percent_of_their_mean_size": 5.0}, "r²SCAN against HSE06": {"on_each_member's_sign": {"agree": 2, "disagree": 0}, "on_each_pair's_order": {"agree": 1, "disagree": 0}, "mean_difference": 0.02, "mean_absolute_difference_as_percent_of_the_mean_size": 7.4, "mean_absolute_difference_in_changes_between_members_as_percent_of_their_mean_size": 13.7}}}]}